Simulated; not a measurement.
{"formula": "Na3CrF6", "space_group": "P2_1/c", "property": "phonon spectrum", "method": {"name": "harmonic phonons by finite displacements in r²SCAN+U", "program": "The DFT code for the forces and phonopy 4.13 for the interpolation, with our own scripts for the force constants and sums", "known_error": "In our tests of r²SCAN on magnetic insulators, mostly with a U, the highest optical frequency at Γ, without any longitudinal shift, was typically 1% from the measured one and at worst 35% (17 crystals), and the entropy, which lacks the spins' part, up to 22% too low (4)."}, "notes": ["The force constants are from frozen waves at 8 distinct wavevectors, on a superlattice that is at least 10 Å across.", "The LO–TO splitting is from Born charges and ε∞ found by perturbation theory with PBEsol+U, on the crystal as relaxed in PBEsol+U, with a U of 2.8 eV on Cr, so the longitudinal modes and the highest frequency are less sure than the rest.", "The optical frequencies at Γ are without the shift of the longitudinal modes.", "The sums over the modes are given whether or not the crystal survives to each temperature, and leave out anharmonicity, thermal expansion and the spins' part.", "An instability between the calculated wavevectors could be missed, as could a weak one to a uniform strain.", "The Debye temperature is that of a Debye spectrum with the same mean frequency, and can lie far from the usual one, which rests on the sound waves.", "The dispersion's lines are in the reciprocal axes of the conventional cell, and run from Γ up to the wave that doubles the primitive cell. A point with * is interpolated, which is least sure for the lowest branches, and can make a real mode imaginary. At ζ = 0 the longitudinal modes have their shift for that direction.", "Wavevectors q are in the reciprocal axes of the conventional cell.", "The remaining notes are on the crystal's structure and ground state.", "In our tests on five chlorides and bromides, the gap in r²SCAN with a U was up to 1.5 eV too narrow. We have tested no fluoride, whose gap may be several eV too narrow.", "r²SCAN+U can choose the wrong magnetic order, or give one to a crystal that really has none."], "caution": "The crystal's structure or ground state is in some doubt; see the notes after the results.", "structure": {"cell": {"a": 5.43, "b": 5.697, "c": 9.495, "beta": 124.27}, "sites": [["Na", "2a", 0, 0, 0], ["Na", "4e", 0.2246, 0.0621, 0.7445], ["Cr", "2d", 0.5, 0, 0.5], ["F", "4e", 0.16, 0.1783, 0.4466], ["F", "4e", 0.2591, 0.7216, 0.4272], ["F", "4e", 0.3934, 0.0562, 0.2731]], "relaxed_in": "r²SCAN+U (U = 1 eV on Cr)", "starting_structure": "a measured one from the Crystallography Open Database"}, "values": {"has_imaginary_modes": false, "highest_frequency_cm-1": 614, "optical_frequencies_at_gamma_cm-1": [76, 77, 80, 86, 92, 128, 130, 135, 140, 146, 149, 155, 155, 166, 167, 170, 179, 186, 202, 204, 208, 208, 214, 219, 220, 222, 236, 245, 251, 254, 259, 265, 269, 280, 282, 284, 292, 299, 303, 304, 308, 325, 330, 338, 345, 440, 449, 450, 477, 510, 516, 519, 539, 541, 541, 547, 560], "highest_longitudinal_frequency_at_gamma_cm-1": 614, "frequencies_at_zone_boundary_cm-1": {"q = (1/2, 0, 0)": [45, 66, 66, 79, 81, 91, 96, 101, 115, 123, 127, 132, 142, 148, 152, 155, 159, 170, 172, 180, 192, 200, 202, 204, 216, 220, 222, 225, 231, 246, 247, 252, 257, 258, 260, 267, 277, 285, 285, 290, 296, 307, 315, 320, 330, 331, 334, 335, 449, 450, 460, 462, 511, 513, 515, 532, 546, 548, 595, 602], "q = (0, 0, 1/2)": [52, 52, 60, 60, 76, 76, 96, 96, 111, 111, 135, 135, 150, 150, 165, 165, 176, 176, 184, 184, 198, 198, 202, 202, 213, 213, 221, 221, 238, 238, 249, 249, 254, 254, 273, 273, 276, 276, 293, 293, 299, 299, 314, 314, 322, 322, 343, 343, 445, 445, 458, 458, 521, 521, 538, 538, 542, 542, 587, 587], "q = (0, 1/2, 1/2)": [63, 63, 78, 78, 89, 89, 96, 96, 107, 107, 131, 131, 155, 155, 166, 166, 168, 168, 182, 182, 184, 184, 214, 214, 220, 220, 220, 220, 234, 234, 247, 247, 248, 248, 264, 264, 280, 280, 300, 300, 305, 305, 313, 313, 326, 326, 327, 327, 448, 448, 464, 464, 511, 511, 525, 525, 546, 546, 599, 599], "q = (1/2, 0, 1/2)": [63, 63, 74, 74, 89, 89, 107, 107, 109, 109, 117, 117, 139, 139, 154, 154, 170, 170, 178, 178, 192, 192, 197, 197, 227, 227, 232, 232, 238, 238, 241, 241, 254, 254, 268, 268, 275, 275, 295, 295, 303, 303, 312, 312, 328, 328, 337, 337, 449, 449, 460, 460, 515, 515, 532, 532, 548, 548, 592, 592], "q = (1/2, 1/2, 0)": [65, 65, 84, 84, 101, 101, 109, 109, 115, 115, 118, 118, 135, 135, 144, 144, 163, 163, 174, 174, 186, 186, 200, 200, 209, 209, 211, 211, 243, 243, 251, 251, 267, 267, 271, 271, 279, 279, 291, 291, 300, 300, 310, 310, 322, 322, 354, 354, 447, 447, 466, 466, 535, 535, 542, 542, 545, 545, 559, 559], "q = (0, 1/2, 0)": [69, 69, 76, 76, 89, 89, 98, 98, 111, 111, 122, 122, 143, 143, 161, 161, 167, 167, 185, 185, 194, 194, 207, 207, 215, 215, 224, 224, 230, 230, 243, 243, 260, 260, 271, 271, 278, 278, 292, 292, 306, 306, 318, 318, 321, 321, 330, 330, 447, 447, 462, 462, 524, 524, 533, 533, 544, 544, 589, 589], "q = (1/2, 1/2, 1/2)": [69, 69, 74, 74, 91, 91, 114, 114, 124, 124, 130, 130, 131, 131, 151, 151, 157, 157, 170, 170, 180, 180, 190, 190, 212, 212, 222, 222, 232, 232, 255, 255, 261, 261, 263, 263, 285, 285, 291, 291, 304, 304, 318, 318, 321, 321, 354, 354, 445, 445, 481, 481, 527, 527, 533, 533, 541, 541, 566, 566]}, "dispersion_cm-1": {"(ζ, 0, 0)": {"ζ = 0": [0, 0, 0, 76, 80, 81, 86, 92, 127, 130, 135, 140, 146, 149, 155, 156, 166, 167, 179, 186, 188, 202, 208, 208, 214, 216, 219, 221, 223, 240, 245, 252, 254, 265, 269, 273, 280, 282, 292, 292, 299, 303, 304, 311, 327, 330, 345, 347, 440, 449, 450, 477, 514, 516, 533, 539, 541, 541, 560, 613], "ζ = 1/4*": [51, 57, 58, 71, 84, 95, 97, 106, 107, 112, 123, 124, 137, 155, 156, 156, 161, 169, 179, 185, 194, 196, 198, 203, 213, 226, 227, 234, 238, 241, 245, 247, 254, 254, 264, 269, 281, 282, 288, 290, 300, 307, 309, 315, 325, 326, 341, 342, 444, 450, 454, 467, 514, 518, 523, 543, 544, 545, 571, 608], "ζ = 1/2": [45, 66, 66, 79, 81, 91, 96, 101, 115, 123, 127, 132, 142, 148, 152, 155, 159, 170, 172, 180, 192, 200, 202, 204, 216, 220, 222, 225, 231, 246, 247, 252, 257, 258, 260, 267, 277, 285, 285, 290, 296, 307, 315, 320, 330, 331, 334, 335, 449, 450, 460, 462, 511, 513, 515, 532, 546, 548, 595, 602]}, "(0, ζ, 0)": {"ζ = 0": [0, 0, 0, 77, 78, 80, 86, 92, 128, 132, 135, 140, 146, 149, 155, 160, 166, 167, 170, 181, 189, 202, 204, 208, 212, 214, 219, 222, 226, 236, 248, 251, 257, 259, 265, 280, 282, 284, 290, 292, 299, 303, 308, 316, 325, 332, 338, 345, 440, 449, 450, 477, 510, 519, 539, 540, 541, 547, 560, 606], "ζ = 1/4*": [43, 46, 73, 80, 85, 87, 93, 96, 107, 118, 125, 125, 145, 147, 158, 160, 165, 171, 183, 191, 194, 196, 198, 206, 206, 211, 222, 223, 238, 240, 247, 249, 253, 264, 267, 273, 277, 283, 288, 296, 299, 302, 312, 317, 324, 330, 335, 337, 443, 451, 454, 466, 518, 520, 534, 542, 542, 551, 564, 603], "ζ = 1/2": [69, 69, 76, 76, 89, 89, 98, 98, 111, 111, 122, 122, 143, 143, 161, 161, 167, 167, 185, 185, 194, 194, 207, 207, 215, 215, 224, 224, 230, 230, 243, 243, 260, 260, 271, 271, 278, 278, 292, 292, 306, 306, 318, 318, 321, 321, 330, 330, 447, 447, 462, 462, 524, 524, 533, 533, 544, 544, 589, 589]}, "(0, 0, ζ)": {"ζ = 0": [0, 0, 0, 76, 80, 86, 92, 97, 127, 130, 135, 140, 149, 155, 155, 162, 166, 167, 176, 179, 186, 202, 208, 208, 214, 219, 219, 221, 235, 236, 245, 254, 255, 265, 266, 269, 280, 282, 289, 292, 299, 303, 304, 310, 327, 330, 341, 345, 440, 449, 450, 477, 516, 518, 539, 540, 541, 541, 560, 602], "ζ = 1/4*": [27, 32, 55, 70, 77, 79, 86, 94, 116, 130, 139, 141, 145, 157, 159, 160, 168, 169, 181, 185, 190, 196, 206, 208, 211, 211, 221, 227, 234, 241, 249, 251, 253, 258, 269, 271, 278, 281, 289, 295, 296, 302, 308, 312, 325, 327, 342, 344, 442, 449, 451, 470, 518, 519, 538, 540, 540, 542, 570, 598], "ζ = 1/2": [52, 52, 60, 60, 76, 76, 96, 96, 111, 111, 135, 135, 150, 150, 165, 165, 176, 176, 184, 184, 198, 198, 202, 202, 213, 213, 221, 221, 238, 238, 249, 249, 254, 254, 273, 273, 276, 276, 293, 293, 299, 299, 314, 314, 322, 322, 343, 343, 445, 445, 458, 458, 521, 521, 538, 538, 542, 542, 587, 587]}}, "density_of_states": {"bin_width_cm-1": 40, "percent_of_modes": [0, 6, 10, 10, 11, 12, 13, 12, 6, 0, 0, 7, 2, 8, 3, 0]}, "mean_frequency_cm-1": 266, "mean_frequency_by_element_cm-1": {"Na": 195, "Cr": 347, "F": 289}, "debye_temperature_of_the_mean_frequency_K": 511, "widest_gap_cm-1": 86, "branch_groups": [{"branches": 48, "range_cm-1": [0, 354], "kinetic_energy_percent": {"F": 56, "Na": 37}}, {"branches": 4, "range_cm-1": [440, 481], "kinetic_energy_percent": {"F": 98}}, {"branches": 8, "range_cm-1": [509, 614], "kinetic_energy_percent": {"F": 66, "Cr": 33}}], "zero_point_energy_meV_per_atom": 49.6, "vibrational_free_energy_meV_per_atom": {"50 K": 49, "100 K": 47, "200 K": 35, "298 K": 13, "600 K": -92, "1000 K": -289}, "vibrational_entropy_J_per_K_mol_atoms": {"50 K": 1.8, "100 K": 6.8, "200 K": 16.9, "298 K": 24.8, "600 K": 40.8, "1000 K": 53.2}, "isochoric_heat_capacity_J_per_K_mol_atoms": {"50 K": 4.1, "100 K": 10.7, "200 K": 18.2, "298 K": 21.3, "600 K": 23.9, "1000 K": 24.6}, "isochoric_specific_heat_at_298_K_J_per_g_K": 0.905, "mean_on_site_force_constant_N_per_m": {"Na": 59, "Cr": 484, "F": 119}, "rms_displacement_along_one_axis_at_298_K_Å": {"Na": 0.126, "Cr": 0.083, "F": 0.127}, "rms_displacement_along_one_axis_at_0_K_Å": {"Na": 0.067, "Cr": 0.04, "F": 0.067}, "rms_displacement_by_axis_at_298_K_Å": {"Na": {"a": 0.123, "b": 0.113, "c": 0.139}, "Cr": {"a": 0.085, "b": 0.08, "c": 0.086}, "F": {"a": 0.126, "b": 0.122, "c": 0.132}}}, "ground_state": {"method": "r²SCAN+U", "program": "dft", "energy_above_hull_meV_per_atom": 0, "magnetic_order": "ferromagnetic", "kind_of_order_is_decided_in_this_method": false}, "notes_on_the_results": {"notes": ["The zone's boundary is listed only where a wave doubles the cell. The softest mode there has 74% of its kinetic energy on F and 26% on Na. F moves furthest.", "The forces are those of its calculated ferromagnetic order at 0 K.", "The remaining notes are on the crystal's structure and ground state.", "The magnetic order is undecided, since the lowest states are too close to rank with confidence.", "The gap depends on the order: in r²SCAN+U and on the same k-points, another state, with opposed spins and no net moment, has a gap that is 0.07 eV wider."]}, "run_times": {"this_property": ["r²SCAN+U single point (20 atoms, 48 k-points, spin-polarised): 20 s on 4 vCPUs (AMD EPYC).", "r²SCAN+U single point, 145 runs (spin-polarised): from 8 s (20 atoms, 48 k-points) to 37 s (40 atoms, 24 k-points) on 16 vCPUs (AMD EPYC), summing to 58 min.", "PBEsol+U single point (20 atoms, 36 k-points, spin-polarised): 14 s on 4 vCPUs (AMD EPYC).", "PBEsol+U single point (20 atoms, 150 k-points, spin-polarised): 12 s on 16 vCPUs (AMD EPYC).", "PBEsol+U relaxation (20 atoms, 36 k-points, spin-polarised, 5 steps): 13 s on 16 vCPUs (AMD EPYC).", "PBEsol+U single point with band energies, 2 runs (20 atoms, 150 k-points, spin-polarised): 13 s (bands at 12 k-points) and 20 s (bands at 96 k-points) on 16 vCPUs (AMD EPYC).", "PBEsol+U DFPT permittivity and Born charges with their ground state (20 atoms, 36 k-points, further k-points of its own for the field's response, spin-polarised): 32 s on 16 vCPUs (AMD EPYC).", "phonopy, phonon spectrum and thermal properties from given force constants (20 atoms): 15 s on 4 vCPUs (Intel Xeon).", "phonopy, phonon density of states from given force constants (20 atoms): 4 s on 4 vCPUs (Intel Xeon).", "phonopy, phonon dispersion from given force constants (20 atoms): 2 s on 4 vCPUs (Intel Xeon).", "Together these used 16 vCPU-hours."]}}